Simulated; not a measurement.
{"what": "the Si 2p and N 1s XPS lines at a defect", "defect": "a vacancy of Si", "place": "2.5 Å into the Si from interface 2, Si(001) under Si₃N₄", "stack": "Si₃N₄ on Si(001)", "model": "The clean cell has 253 atoms and is 11.5 × 11.5 Å in the plane. It repeats 19 Å of Si and 10 Å of amorphous Si₃N₄, with no vacuum. In the plane the Si has r²SCAN's lattice constant (a = 5.444 Å). The film is one small network of about 2.9 g/cm³, which stands in for the glass. 12% of its atoms are H, which its band edges and permittivity leave out. The channel's atoms with one, two and three bonds to N number 1, 6 and 2 at interface 1, and 2, 5 and 3 at interface 2. The cell has one twofold N atom and one fourfold N atom. The cell is one of 48 networks that were annealed by switching bonds under a model of springs, with 18 H atoms on chosen sorts of site. The learned potential PET-MAD relaxed the lowest, and r²SCAN chose among eight for a low energy, a clean gap, a small field in the channel and a usual density. The cell was aged until 47 anneals and pushes with PET-MAD proposed nothing that r²SCAN put 0.01 eV lower. r²SCAN then relaxed its atoms and its period. A real interface has many local structures, and this is only one.", "method": "XPS binding energies by ΔSCF in VASP 6.6.1, with plane waves to 420 eV and PAW potentials, in the screened hybrid HSE06, the meta-GGA r²SCAN and the GGA PBEsol, each self-consistent. A binding energy is the total energy with one core electron taken from one atom, less the ground state's, with the atoms held. The valence electrons relax about the hole. The hole is spherical and has no spin, and the other core electrons are frozen, so there are no multiplets, spin–orbit splittings, satellites or widths. The structures were relaxed beforehand in our DFT code's HSE06. The runs have the one k-point (¼, ¼, ¼). The electron leaves the cell, and the hole's periodic images are removed by this study's own solution of Komsa and Pasquarello's model, with the layers' calculated optical permittivities. That leaves a lone hole at its nearest interface, with the thick layer on each side going on for ever, and with any layer of under 8.5 Å between them as it is. No layer has free carriers. The defect has the lowest form that a search found near its site, from starts that were built by rule or proposed by learned potentials. It's named as it was built, and its bonds show what it became. Only a few of the added and near atoms have a hole. Most near ones were picked for a bond to an added atom or for the largest change of their potential in our DFT code, so they aren't typical. Each charge has the spin that a search for lower electronic states found in our DFT code, and keeps it with the hole. Of the charges that stayed at the defect, those given are up to three that HSE06 has lowest as the Fermi level crosses the gap of Si, with the one at its top, and the neutral one of a bare O vacancy. None under −4 was tried, and those over +4 only for some impurities and added protons. The defect's own images are removed by that model too, with static permittivities, and its cell is lined up with the clean stack at the far atoms. The PAW files are H, N and Si_GW. VASP's warning from BRMIX comes once, as a charged cell's run starts from neutral atoms' densities, and is harmless there. Where mixing didn't settle, a run went on by direct minimisation, and any error from FEXCP is that first try's.", "known_errors": "Against measurements, this study's HSE06 values (r²SCAN's at metals) were off on average by 0.32 eV (28.4%) in 55 shifts of atoms at interfaces or defects (with the right sign in 50 of the 51 of 0.3 eV or more), 0.33 eV (12.1%) in 16 shifts between layers (with the right sign in 16 of the 16 of 0.3 eV or more) and 0.42 eV (42% of a typical shift of 1 eV) in 38 lines counted from another element's or from a metal's Fermi level. Our marks are 25% with nine right signs in ten for each of the first two groups, and 0.5 eV for the third. By those, the first misses. Without GeO₂'s values, whose miss led us to change Ge's PAW file, the first group was 0.29 eV (26.6%) off, and the first misses. 49 more measured values have no calculated one. A measured peak's assignment to a bonding is itself often inferred, and some were measured on another shell, as Ga's and Ge's 3d. Of the shifts in the first two groups, Si's 36 were 0.20 eV (10.8%) off. As a test of the frozen core, HSE06's shifts between gas molecules were set against all-electron ΔSCF in PySCF: Si 2p was, on average over 5 shifts, 0.26 eV (12%) too large; N 1s was, on average over 5 shifts, 0.07 eV (2%) off. In r²SCAN, a cell of twice the area moved six shifts in three clean stacks by up to 0.04 eV (4% of a shift of 1 eV), and a 4 × 4 mesh of k-points by up to 0.01. A shift between two layers includes this model's interface dipole. Its error can only be judged from the band offsets, which have the functional's own error too. In our DFT code's HSE06 its barrier for holes from Si into amorphous Si₃N₄, as a mean over its interfaces, is 0.43 eV (23%) under the median of 5 laboratories' measurements. Over this study's defects the size checks average 0.02, 0.03 and 0.07 eV at charges 0, ±1 and ±2 (about 9, 3 and 6% of the initial-state changes), though far-reaching forms have none. At ±3 and ±4, where few have one, the correction for the defect's images averages 0.4 eV (25%). No higher charge has one, so those are the least sure. ", "notes": ["With the defect in charge 0, N214 lies 2.2 Å from its own site in the clean stack.", "No value is given where a run didn't converge or gave no result. That is so in HSE06 for Si9 in charge 0.", "No value is given where the hole pulls an empty level under the filled ones, and draws electrons into it, which sudden photoemission need not do. That is so in r²SCAN and PBEsol for Si9 in charge 0."], "conventions": "A shift is positive where the binding energy is higher, and counts from a layer's mean line in the clean stack: Si 2p from that of the Si and N 1s from that of the amorphous Si₃N₄. A mean line is that of the layer's regular inner atoms, with their mean initial state and the mean screening of up to three of them. A shift's initial-state part is that of the core's Kohn–Sham level in the ground state, and its final-state part is the rest, which comes from how the hole is screened. Each binding energy is calculated as a difference from the same line in a gas, and put on an absolute scale by the measured Si 2p at 107.3 eV in SiH₄ (as given in Ozaki, arXiv:1607.05544, 2016) and N 1s at 405.56 eV in NH₃ (as given in Huang, J. Chem. Theory Comput., 20, 7990, 2024). A shift uses no measured value. The valence edge of Si is its bulk's, at the layer's middle in the clean stack, in each functional's own bands, and a crystal's includes spin–orbit coupling. Its distance from this cell's last filled level is our DFT code's, with r²SCAN's for PBEsol. A measurement from the Fermi level is higher by that level's height over the edge. An IAO charge is an atom's charge in our DFT code's intrinsic atomic orbitals, in HSE06, without the hole. Atoms keep their numbers in the clean stack. A depth counts from the plane that divides two layers, which an interface's own atoms can lie on either side of. Both interfaces are Si(001) under Si₃N₄. Added atoms follow the last. A change is an atom's binding energy with the defect, less its own in the clean stack. Places in Å count from the defect's centre, with z across the layers. A size check is what a cell of twice the area, relaxed again, would add to a line's initial-state part, going by the potential at that atom in our DFT code's HSE06. The values don't include it.", "mean_lines_of_the_clean_stack": [{"line": "Si 2p", "layer": "Si", "inner_atoms": 81, "of_which_a_hole_counts_in_the_mean": 1, "shift_eV": "the zero", "Si 2p binding energy from the valence edge of Si, eV": {"HSE06": 99.15, "r²SCAN": 99.3, "PBEsol": 99.61}, "standard_deviation_of_their_initial_state_shifts_in_PBEsol_eV": 0.13, "slope_of_the_layer's_initial_state_shifts_along_z_in_PBEsol_eV_per_nm": 0.06, "part of the line that is screening by the other layers, in the continuum model, eV": 0.02}, {"line": "Si 2p", "layer": "amorphous Si₃N₄", "inner_atoms": 23, "of_which_a_hole_counts_in_the_mean": 3, "shift_eV": {"HSE06": 2.58, "r²SCAN": 2.67, "PBEsol": 2.37}, "Si 2p binding energy from the valence edge of Si, eV": {"HSE06": 101.73, "r²SCAN": 101.97, "PBEsol": 101.98}, "standard_deviation_of_their_initial_state_shifts_in_PBEsol_eV": 0.36, "slope_of_the_layer's_initial_state_shifts_along_z_in_PBEsol_eV_per_nm": -0.1, "part of the line that is screening by the other layers, in the continuum model, eV": -0.12}, {"line": "N 1s", "layer": "amorphous Si₃N₄", "inner_atoms": 18, "of_which_a_hole_counts_in_the_mean": 3, "shift_eV": "the zero", "N 1s binding energy from the valence edge of Si, eV": {"HSE06": 397.28, "r²SCAN": 397.53, "PBEsol": 397.8}, "standard_deviation_of_their_initial_state_shifts_in_PBEsol_eV": 0.38, "slope_of_the_layer's_initial_state_shifts_along_z_in_PBEsol_eV_per_nm": -0.1, "part of the line that is screening by the other layers, in the continuum model, eV": -0.11}], "the_same_atoms_in_the_clean_stack": [{"atom": "Si9", "place": "0.8 Å into the Si from interface 2", "bonds_angstrom": {"N247": 1.675, "Si18": 2.394, "Si160": 2.461, "Si16": 2.464}, "iao_charge": 0.47, "Si 2p shift, eV": {"HSE06": 0.34, "r²SCAN": 0.34, "PBEsol": 0.29}, "parts_of_PBEsol's_shift_eV": {"initial_state": 0.03, "final_state": 0.26}}, {"atom": "N214", "place": "0.1 Å into the amorphous Si₃N₄ from interface 2", "bonds_angstrom": {"Si194": 1.723, "Si157": 1.77, "Si8": 1.777}, "bond_angles_degrees": [92, 127, 139], "iao_charge": -1.08, "N 1s shift, eV": {"HSE06": -0.12, "r²SCAN": -0.14, "PBEsol": -0.12}, "parts_of_PBEsol's_shift_eV": {"initial_state": 0.3, "final_state": -0.42}}, {"atom": "N247", "place": "0.2 Å into the amorphous Si₃N₄ from interface 2", "bonds_angstrom": {"Si185": 1.642, "Si9": 1.675}, "bond_angles_degrees": [130], "iao_charge": -1.14, "N 1s shift, eV": {"HSE06": -2.26, "r²SCAN": -2.22, "PBEsol": -2.07}, "parts_of_PBEsol's_shift_eV": {"initial_state": -1.28, "final_state": -0.79}}], "with_the_defect": [{"charge": "0", "net_spin_moment_mu_B": 0, "Fermi levels at which our DFT code's HSE06 has it lowest of the charges that stayed at the defect, in eV over the valence edge of Si where that layer comes nearest, in a gap of 1.13 eV": [0.0, 1.13], "place": "2.5 Å into the Si from interface 2", "new_bonds_angstrom": {"Si8–Si19": 2.51, "Si24–N214": 1.82}, "broken_bonds_angstrom": {"Si157–N199": 3.17, "Si194–N214": 3.71}, "atoms_with_a_hole": [{"atom": "Si9", "which": "3.0 Å from the defect's centre", "place": "0.5 Å into the Si from interface 2", "bonds_angstrom": {"N247": 1.616, "Si18": 2.391, "Si160": 2.457}, "bond_angles_degrees": [111, 119, 130], "iao_charge": 0.62, "size_check_eV": -0.05}, {"atom": "N214", "which": "1.5 Å from the defect's centre", "place": "1.9 Å into the Si from interface 2", "bonds_angstrom": {"Si8": 1.773, "Si157": 1.797, "Si24": 1.815}, "bond_angles_degrees": [115, 120, 122], "iao_charge": -1.01, "N 1s shift, eV": {"HSE06": -0.21, "r²SCAN": -0.25, "PBEsol": -0.26}, "parts_of_PBEsol's_shift_eV": {"initial_state": 0.7, "final_state": -0.96}, "change_eV": {"HSE06": -0.09, "r²SCAN": -0.11, "PBEsol": -0.14}, "parts_of_PBEsol's_change_eV": {"initial_state": 0.4, "final_state": -0.54}, "size_check_eV": -0.04}, {"atom": "N247", "which": "4.0 Å from the defect's centre", "place": "0.4 Å into the amorphous Si₃N₄ from interface 2", "bonds_angstrom": {"Si9": 1.616, "Si185": 1.675}, "bond_angles_degrees": [132], "iao_charge": -1.05, "N 1s shift, eV": {"HSE06": -1.6, "r²SCAN": -1.61, "PBEsol": -1.55}, "parts_of_PBEsol's_shift_eV": {"initial_state": -0.63, "final_state": -0.92}, "change_eV": {"HSE06": 0.66, "r²SCAN": 0.62, "PBEsol": 0.52}, "parts_of_PBEsol's_change_eV": {"initial_state": 0.64, "final_state": -0.12}, "size_check_eV": -0.07}], "near_atoms_angstrom": {"N214": [-1.04, -0.85, -0.55], "Si8": [0.59, -1.5, -0.75], "Si24": [-1.75, -0.54, 1.09], "Si19": [2.08, -0.61, 1.06], "N243": [1.3, -1.18, -2.37], "Si9": [0.15, 2.2, -2.0], "Si157": [-2.23, -0.99, -1.89], "Si36": [-1.59, 1.45, 2.48], "Si160": [1.79, 0.52, -2.74], "Si31": [2.08, 1.39, 2.51], "N223": [-2.89, 0.56, -2.25], "Si17": [0.34, -3.81, 0.06], "Si18": [0.34, 3.86, -0.29], "Si35": [-1.69, -2.33, 2.67], "N247": [-1.16, 2.45, -2.9], "Si27": [-1.57, 3.49, 1.19], "Si12": [-3.97, -0.48, 0.46]}, "PBEsol's initial-state changes of the near atoms' lines, with no hole, eV": {"N214 1s": 0.4, "Si8 2p": 0.45, "Si24 2p": 0.7, "Si19 2p": 0.11, "N243 1s": 0.48, "Si9 2p": 0.63, "Si157 2p": -0.61, "Si36 2p": 0.31, "Si160 2p": 0.18, "Si31 2p": 0.36, "N223 1s": -0.03, "Si17 2p": 0.0, "Si18 2p": 0.29, "Si35 2p": 0.08, "N247 1s": 0.64, "Si27 2p": 0.11, "Si12 2p": -0.18}}], "agreement_of_the_functionals_on_the_changes": {"margin": 0.1, "all methods": {"on_each_atom's_sign": {"agree": 1, "disagree": 0, "too_close_to_tell": 1}, "on_each_pair's_order": {"agree": 1, "disagree": 0}}, "r²SCAN against HSE06": {"on_each_atom's_sign": {"agree": 1, "disagree": 0, "too_close_to_tell": 1}, "on_each_pair's_order": {"agree": 1, "disagree": 0}, "mean_difference": -0.03, "mean_absolute_difference_as_percent_of_the_mean_size": 8.0, "mean_absolute_difference_in_changes_between_atoms_as_percent_of_their_mean_size": 2.7}, "PBEsol against HSE06": {"on_each_atom's_sign": {"agree": 1, "disagree": 0, "too_close_to_tell": 1}, "on_each_pair's_order": {"agree": 1, "disagree": 0}, "mean_difference": -0.095, "mean_absolute_difference_as_percent_of_the_mean_size": 25.3, "mean_absolute_difference_in_changes_between_atoms_as_percent_of_their_mean_size": 12.0}}, "median minutes for one hole on 32 CPUs, with each functional starting from the last one's orbitals": {"PBEsol": 2.9, "r²SCAN": 3.9, "HSE06": 14.5}, "run_times": ["single points of the ground state in VASP, in PBEsol, then r²SCAN, then HSE06, 2 runs (252 to 253 atoms): 1,359 to 1,997 s each on 32 vCPUs (AMD EPYC).", "single points with a core hole in VASP, in PBEsol, then r²SCAN, then HSE06, 13 runs (252 to 253 atoms): 957 to 2,834 s each on 32 vCPUs (AMD EPYC, Intel Xeon).", "single points with a core hole in VASP, in PBEsol, then r²SCAN (252 atoms): 960 s on 32 vCPUs (Intel Xeon)."]}